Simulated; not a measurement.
{"formula": "Sc4IrAg", "space_group": "F-43m", "property": "electric field gradients and quadrupole couplings", "method": {"name": "r²SCAN", "program": "dft", "known_error": "These runs use's own PAW data, which differ from the ground state's."}, "notes": ["The gradients are for atoms at rest. Vzz is the tensor's principal value of largest size. A coupling is the size of eQVzz/h, for the isotope's tabulated quadrupole moment Q (Stone, IAEA, INDC(NDS)-0833, 2021). A site's number counts its element's sites in the structure's order.", "Spin–orbit coupling is left out, which can move the gradients at and beside Ir. In our tests it moved some heavy elements' by next to nothing, and Bi's in Bi₂Se₃ by over half."], "caution": "Some of these results are doubtful; see the notes after them.", "values": {"sites": {"Sc1": {"Vzz_1e21_V_per_m2": 0.02}, "Sc2": {"Vzz_1e21_V_per_m2": -0.5, "asymmetry": 0.6, "isotope": "45Sc", "quadrupole_coupling_size_MHz": 2.65, "highest_NQR_line_MHz": 0.546}, "Sc3": {"Vzz_1e21_V_per_m2": -6.06, "asymmetry": 0.05, "isotope": "45Sc", "quadrupole_coupling_size_MHz": 32.3, "highest_NQR_line_MHz": 6.91}, "Ir": {"Vzz_1e21_V_per_m2": 23.8, "asymmetry": 0.0, "Vzz_axis": "along ⟨111⟩", "isotope": "191Ir", "quadrupole_coupling_size_MHz": 469, "highest_NQR_line_MHz": 234}, "Ag": {"Vzz_1e21_V_per_m2": -2.96, "asymmetry": 0.0}}}, "structure": {"cell": {"a": 12.586}, "sites": [["Sc", "16e", 0.1075, 0.1075, 0.1075], ["Sc", "24f", 0.313, 0, 0], ["Sc", "24g", 0.5627, 0.25, 0.25], ["Ir", "16e", 0.8948, 0.8948, 0.8948], ["Ag", "16e", 0.3329, 0.3329, 0.3329]], "relaxed_in": "r²SCAN", "starting_structure": "a calculated one from the Alexandria database"}, "ground_state": {"method": "r²SCAN", "program": "dft", "energy_above_hull_meV_per_atom": 27, "magnetic_order": "none"}, "notes_on_the_results": {"notes": ["Among the atoms of Ir, Vzz lies along 4 different directions.", "By Löwdin's projections in the DFT code, Ir's d orbitals hold 8.21 electrons, and dxy + dx²−y² − (dxz + dyz)/2 − dz² is +0.01, with z along the axis of Vzz. These counts move charge from anions to cations, so they compare only between sites with like neighbours, and to about 0.03 electron. A positive imbalance makes Vzz more positive, but uneven p orbitals, which aren't counted, often outweigh it.", "The gradient at Ir is less sure than the known error says.", "At Sc1, Sc2, Sc3 and Ag, a coarser mesh of k-points may change the gradient by up to a quarter, or by 0.04 × 10²¹ V/m² where it is small.", "At Sc1 the asymmetry comes out as 0.00, and 45Sc's coupling and highest NQR line as 0.126 and 0.027 MHz. Only Vzz is given as a value, and it shows only that the gradient is near zero, since in a metal so small a one may be mostly the k-mesh's noise."]}, "run_times": {"this_property": ["r²SCAN single point with electric field gradients (24 atoms, 7×7×7 k-mesh): 67 s on 4 vCPUs (Intel Xeon).", "r²SCAN single point with electric field gradients on a coarser k-mesh as a check (24 atoms, 6×6×6 k-mesh): 68 s on 4 vCPUs (Intel Xeon).", "r²SCAN single point (24 atoms, 6×6×6 k-mesh): 37 s on 16 vCPUs (Intel Xeon).", "Together these used 19 vCPU-minutes."]}}